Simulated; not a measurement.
{"formula": "Li4MnCr3O8", "space_group": "C2/m", "property": "altermagnetism and spin splitting", "method": {"name": "r²SCAN+U (U = 1.7 eV on Mn and 1 eV on Cr)", "program": "dft", "known_error": "Its classing of a given order agreed with a second analysis for all 137 antiferromagnets in our tests, so it is as sure as the calculated order and structure."}, "notes": ["These values belong to the calculated collinear order, which may well not be the real one, and another order would have others.", "The remaining notes are on the crystal's structure and ground state.", "In our tests on oxides, the gap in r²SCAN with a U missed measured ones by 0.5 eV on average, and was about as often too wide as too narrow.", "r²SCAN+U can choose the wrong magnetic order, or give one to a crystal that really has none."], "caution": "The crystal's structure or ground state is in some doubt; see the notes after the results.", "values": {"is_altermagnet": false, "largest_spin_moment_within_a_sphere_μB": 3.34}, "structure": {"cell": {"a": 10.27, "b": 5.751, "c": 5.821, "beta": 124.77}, "sites": [["Li", "2a", 0, 0, 0], ["Li", "2b", 0, 0.5, 0], ["Li", "4f", 0.25, 0.25, 0.5], ["Mn", "2c", 0, 0, 0.5], ["Cr", "2d", 0, 0.5, 0.5], ["Cr", "4e", 0.25, 0.25, 0], ["O", "4i", 0.2584, 0, 0.7736], ["O", "4i", 0.2622, 0, 0.2505], ["O", "8j", 0.0117, 0.2437, 0.7431]], "relaxed_in": "r²SCAN+U (U = 1.7 eV on Mn and 1 eV on Cr)", "starting_structure": "a calculated one from the Materials Project"}, "ground_state": {"method": "r²SCAN+U", "program": "dft", "energy_above_hull_meV_per_atom": 16, "magnetic_order": "antiferromagnetic"}, "notes_on_the_results": {"notes": ["In the calculated order, spins are opposed in all of the Cr1–Mn pairs at 2.88 Å and in all of the Cr2–Cr2 pairs at 2.88 Å. An element's sites are numbered as they come in the structure. The real crystal's pattern can be another.", "It isn't an altermagnet, since a translation takes one spin's atoms to the other's, which makes the two spins' bands the same at every k-point. None of the orders that were searched is one.", "The remaining notes are on the crystal's structure and ground state.", "In its magnetic order, a distortion shifts atoms by up to 0.02 Å, which is averaged out in the structure that is given."]}}